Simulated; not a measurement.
{"fragment": "CF", "formula": "CF", "face": "Ir(100)", "about": "Part of a network of reactions for the thermal atomic layer deposition of Ir on itself. The slab was cut from the crystal at rev-vdW-DF2's lattice (a = 3.859 Å), and is 7.7 Å thick, with its lowest 60% of atoms held. In rev-vdW-DF2 its surface energy is 22% above that of the lowest face that was tried, (111). In rev-vdW-DF2's tests of this slab with Cl, CO and an adatom, a finer k-mesh than the energies' moved an energy of adsorption by up to 0.009 eV (0.5%), a wider cell (where the site was the same) by 0.02 eV (0.9%), and more held layers by 0.06 eV (3.3%), where the percentages are of those energies' mean size. This face is as it was cut. A real clean Ir(100) takes on a denser, nearly hexagonal top layer, which many adsorbates undo, and which wasn't calculated.", "method": "Plane-wave PAW DFT. rev-vdW-DF2 made the structures and vibrations, from starts that learned potentials proposed, and r²SCAN+rVV10, optB88-vdW and RPBE are single points on those structures. optB88-vdW is close kin to rev-vdW-DF2, so their agreement shows little, and RPBE has no dispersion, so it binds large fragments too weakly. A star marks what is adsorbed. Each fragment is alone in its cell on a clean face, where a film that grows is crowded and rough. Energies are electronic, with no zero-point energy unless they say so. The slab is Ir80, with its lowest 48 atoms held, in a cell of 1.19 nm² by 22.5 Å, with a dipole correction. Its k-mesh is 2×2 shifted for structures and 3×3 shifted for energies, which are extrapolated from a Gaussian smearing of 0.2 eV. Each energy had a search for lower electronic states. rev-vdW-DF2's also tested for a magnet, and the other methods have spin only where it found one. Free molecules and solids were relaxed in rev-vdW-DF2 too, in cells and meshes of their own, and each method has one cutoff for them and the slab. Atoms count as bonded within 1.22 times the sum of their covalent radii plus 0.1 Å, and hollows of different stacking aren't told apart. Wavenumbers are with the slab held still, so by the reduced mass the stretch of a bond to one of its atoms is too low, by up to about half where that atom is much the lighter.", "search": "The learned potential PET-MAD relaxed 40 starts, which were made by docking it at random sites. It then tried 16 changes to the lowest. Another learned potential relaxed 48 more starts. DFT relaxed 2 of the proposed structures.", "known_errors": ["Against 9 binding energies of H, O and small molecules on Ru, Rh and Ir, derived from measurements, the mean absolute error was 0.33 eV (29% of the mean size) in rev-vdW-DF2, 0.49 (43%) in r²SCAN+rVV10, 0.33 (29%) in optB88-vdW and 0.29 (25%) in RPBE. In rev-vdW-DF2, all of them were too strong. RPBE's error is mostly that of NH₃ and two alkanes, which it binds too weakly or not at all. In rev-vdW-DF2, 7 differences between them of over 0.2 eV (0.61 on average) were 25% off, and 100% had the right sign. So rev-vdW-DF2 missed our pass mark (0.2 eV and 25%, with differences under 50% off and 85% right in sign). Trends between faces are barely tested. No measured case had a halogen, a precursor or a large ligand, or was on Mo or a compound.", "A random 75 early fragments were searched again, about three times as hard and from another seed. In rev-vdW-DF2 that found a state over 0.1 eV lower (3% of a mean formation energy) in 6 of them, by at most 0.8 eV. The larger ones among them had had about 50 to 65 starts on PET-MAD, where later ones have 112."], "formation_energy_eV": {"reaction": "CH4(g) + HF(g) → CF* + 2.5 H2(g)", "rev-vdW-DF2": 0.9, "r²SCAN+rVV10": 0.91, "optB88-vdW": 0.96, "RPBE": 1.42, "range": "0.52 eV, 50% of their mean size (0.06 eV without RPBE)", "signs": "agree"}, "in_rev-vdW-DF2": {"bonded": "C to 4 Ir", "bonds_to_the_slab_Å": {"C1–Ir(s)": [2.17, 2.17, 2.17, 2.17]}, "own_bonds_Å": {"C1–F2": 1.35}, "bader_charge_e": -0.45, "bader_charges_e": {"C1": 0.17, "F2": -0.62}, "work_function_eV": {"clean": 5.81, "with_it": 5.89}, "d_band_centre_of_the_bonded_atoms_when_clean_eV": -2.02, "largest_move_of_a_slab_atom_Å": 0.05, "wavenumbers_cm-1": "166 166 330 415 415 1030", "poses_and_their_eV_above_it_on_the_structures_mesh": [["C to 4 Ir", 0.0], ["C to 2 Ir", 0.33]], "structure_Å": "C1 0.00 0.00 1.08; F2 0.00 0.00 2.43; Ir(s) -1.35 -1.35 0.05; Ir(s) -1.35 1.35 0.05; Ir(s) 1.35 -1.35 0.04; Ir(s) 1.35 1.35 0.05"}, "run_times": ["a search for a fragment's poses with the learned potential PET-MAD (82 atoms): 173 s on 16 vCPUs (Intel Xeon).", "relaxations with a learned potential, and not DFT (82 atoms): 8 s on one shared H100.", "rev-vdW-DF2 relaxation of a slab, 3 runs (80 to 82 atoms): 58 to 112 s each on 16 vCPUs (AMD EPYC, Intel Xeon).", "rev-vdW-DF2 single point on a slab, with a search for lower electronic states, 3 runs (80 to 82 atoms): 42 to 1,101 s each on 16 vCPUs (AMD EPYC, Intel Xeon).", "r²SCAN+rVV10 single point on a slab, with a search for lower electronic states, 2 runs (80 to 82 atoms): 157 to 184 s each on 16 vCPUs (AMD EPYC).", "optB88-vdW single point on a slab, with a search for lower electronic states, 2 runs (80 to 82 atoms): 99 to 118 s each on 16 vCPUs (Intel Xeon).", "RPBE single point on a slab, with a search for lower electronic states, 2 runs (80 to 82 atoms): 47 to 84 s each on 16 vCPUs (AMD EPYC, Intel Xeon).", "rev-vdW-DF2 force constants of an adsorbate by finite differences in the DFT code (82 atoms): 250 s on 16 vCPUs (AMD EPYC)."]}